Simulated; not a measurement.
{"formula": "K2ErTmTe4", "space_group": "P2/m", "property": "relaxed structure and formation energy", "method": {"name": "r²SCAN+rVV10", "program": "our DFT code"}, "notes": ["A learned potential took the relaxation's first steps, and DFT finished it. No distortion of lower symmetry was looked for, except any that an order of spins or orbitals brings, so the crystal may be unstable against one.", "The values with spin–orbit coupling rest on a further run, with no atom moved. All the others leave it out. In our tests on six compounds, our DFT code and VASP differed by 0.01 eV per atom on average in the coupling's effect on the formation energy.", "The hull is built from a list of measured and predicted phases of these elements, in the same method. Most of those were relaxed by a learned potential and then loosely by DFT, which in a few left the potential's cell as it was.", "A label such as K1 counts that element's sites, in the structure's order.", "The formation energy is relative to bcc K, hcp Er (taken without spin, though weak 5d moments would lower that metal by about 20 meV per atom in r²SCAN with 4f frozen), hcp Tm (taken without spin, though weak 5d moments would lower that metal by about 25 meV per atom in r²SCAN with 4f frozen) and trigonal Te.", "Our list of phases has no other structure of this formula, so none was compared.", "Er and Tm are calculated as trivalent, with their 4f electrons held in the core, so those moments and levels are left out. Their PAW files are pslibrary's, regenerated with an added f projector that was set by agreement with VASP.", "Holding 4f in the core leaves false steps in formation energy from one lanthanide to the next. The energy above the hull mostly cancels these steps. A frozen 4f shell overstates the lanthanides' contraction. In our r²SCAN tests against measured cells, insulators' volumes were typically 2% too large with Pr or Nd and 1 to 2% too small with Dy to Tm, against 0.5% too large with Y, La or Lu. Tm's empty 4f level may really lie below the conduction band, and narrow the gap.", "The gap in r²SCAN+rVV10 is typically 20 to 30% too narrow, by our tests.", "With spin–orbit coupling a gap in r²SCAN+rVV10 is usually too narrow, so it needn't be nearer the real one than the gap without.", "Its values with spin–orbit coupling are our DFT code's without it, plus the changes that VASP finds in r²SCAN, since our DFT code can't add it with our PAW files that hold 4f electrons in the core."], "structure": {"cell": {"a": 7.642, "b": 4.414, "c": 8.486, "beta": 107.49}, "sites": [["K", "1a", 0, 0, 0], ["K", "1e", 0.5, 0.5, 0], ["Er", "1f", 0, 0.5, 0.5], ["Tm", "1g", 0.5, 0, 0.5], ["Te", "2m", 0.2374, 0, 0.7093], ["Te", "2n", 0.2645, 0.5, 0.2912]], "relaxed_in": "r²SCAN+rVV10", "before_relaxation": {"source": "a calculated one from the Alexandria database", "space_group": "P2/m", "cell": {"a": 7.722, "b": 4.46, "c": 8.628, "beta": 107.34}, "sites": [["K", "1a", 0, 0, 0], ["K", "1e", 0.5, 0.5, 0], ["Er", "1f", 0, 0.5, 0.5], ["Tm", "1g", 0.5, 0, 0.5], ["Te", "2m", 0.2362, 0, 0.7066], ["Te", "2n", 0.2656, 0.5, 0.2938]]}}, "values": {"formation_energy_eV_per_atom": -1.633, "energy_above_hull_meV_per_atom": 0, "band_gap_eV": 1.59, "gap_is_direct": true, "least_direct_gap_eV": 1.59, "density_g_per_cm3": 5.62, "volume_Å3_per_atom": 34.13, "magnetic_order_without_4f_moments": "none", "formation_energy_with_spin_orbit_eV_per_atom": -1.619, "band_gap_with_spin_orbit_eV": 1.28, "least_direct_gap_with_spin_orbit_eV": 1.28, "dimensions_of_bonding": 3, "is_polar": false, "nearest_neighbours_Å": {"Tm–Te": 3.05, "Er–Te": 3.06, "K–Te": 3.47}, "neighbours": {"K1": "6 Te at 3.47 Å [KTe₆ octahedron, angles 79 to 101°]", "K2": "6 Te at 3.47 Å [KTe₆ octahedron, angles 79 to 101°]", "Er": "6 Te at 3.06 Å [ErTe₆ octahedron]", "Tm": "6 Te (2 at 3.05 and 4 at 3.06 Å) [TmTe₆ octahedron]", "Te1": "1 Tm at 3.05 Å, 2 Er at 3.06 Å and 3 K at 3.47 Å", "Te2": "2 Tm at 3.06 Å, 1 Er at 3.06 Å and 3 K at 3.47 Å"}, "lowest_mixture_of_other_formulas": [{"formula": "KErTe2", "space_group": "R-3m", "share_of_atoms": 0.5, "formation_energy_eV_per_atom": -1.638, "structure_is_from": "the Materials Project"}, {"formula": "KTmTe2", "space_group": "R-3m", "share_of_atoms": 0.5, "formation_energy_eV_per_atom": -1.629, "structure_is_by_analogy": true}], "energy_above_that_mixture_meV_per_atom": 0}, "notes_on_the_results": {"notes": ["Through its 6 Te, Er shares edges with 2 Er and 4 Tm. Through its 6 Te, Tm shares edges with 4 Er and 2 Tm. That count leaves out K.", "No moments survive from a start with parallel spins.", "The band gap is direct, at Γ. The conduction bands are as low at the zone-boundary point k = (0.5, 0.5, −0.5), to within 0.01 eV. Here k is in the reciprocal axes of the conventional cell.", "In VASP's r²SCAN, the gap with spin–orbit coupling is 1.32 eV, against 1.62 eV without it. Its band edges weren't searched for again with spin–orbit coupling, so its gap with that may be too wide."], "on_the_method": {"known_error": "On compounds with a large volume per atom in our tests, it missed measured formation enthalpies by 0.06 eV per atom and volumes by 1.7% on average. Its competing phases and elements may have used any of our builds. Put on one zero, their energies agreed within 0.13 meV per atom in nine of ten, but about one magnetic run in fifty ended in another state."}}, "run_times": {"relaxation_and_ground_state": ["The learned potential PET-OMat, first guess at the structure, which DFT may not use (8 atoms): 9 s on 4 vCPUs (AMD EPYC).", "Our DFT code, r²SCAN+rVV10 single point, 2 runs (8 atoms): 19 s (36 k-points, spin-polarised) and 21 s (140 k-points) on 4 vCPUs (Intel Xeon).", "Our DFT code, r²SCAN+rVV10 relaxation (8 atoms, 36 k-points, 5 steps): 29 s on 4 vCPUs (Intel Xeon).", "Our DFT code, r²SCAN+rVV10 single point with band energies (8 atoms, 36 k-points, bands at 96 k-points): 11 s on 16 vCPUs (Intel Xeon).", "Our DFT code, r²SCAN+rVV10 single point with band energies (8 atoms, 36 k-points, bands at 21 k-points): 15 s on 4 vCPUs (Intel Xeon)."]}}